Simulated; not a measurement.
{"formula": "SrCa(O2)2", "space_group": "C2", "property": "surface energy and band edges", "of": {"face": "(1 0 -1)", "termination": "2 O, with SrCa at 0.58 Å beneath it as cut"}, "method": {"name": "r²SCAN on a slab, with HSE06 for the band edges that are marked so", "program": "dft", "known_error": "In our tests on ten faces, ionisation energies were on average 0.4 eV off in HSE06 and 0.8 in r²SCAN, and up to 1.1 and 1.7 too low (MgO), and seven faces' affinities 0.3 and 0.4 eV off on average, and up to 0.9 and 1.2; the surface energy is untested."}, "notes": ["The band edges are the crystal's own, and leave out the face's states in the gap.", "The cut breaks 7.4 Ca–O (2.46 Å) and 7.4 Sr–O (2.51 Å) bonds per nm², for the two new faces together.", "The slab is bare and stoichiometric. A learned potential (PET-OMat) chose its cut and starting positions, from which r²SCAN relaxed it, with its middle held. A reconstruction may have been missed.", "The remaining notes are on the crystal's structure and ground state.", "The gap in r²SCAN is typically 20 to 30% too narrow, by our tests."], "values": {"surface_energy_J_per_m2": 0.51, "ionisation_energy_eV": 4.84, "electron_affinity_eV": 1.25, "ionisation_energy_hse06_eV": 5.67, "electron_affinity_hse06_eV": 0.57, "gap_at_face_eV": 3.48, "filled_surface_states_above_valence_top_eV": 0.1, "tensile_surface_stress_averaged_over_directions_N_per_m": 1.4, "outer_atoms_move_out_from_slab_middle_A": {"O": 0.01}}, "structure": {"cell": {"a": 7.008, "b": 3.729, "c": 7.229, "beta": 118.41}, "sites": [["Sr", "2a", 0, 0, 0], ["Ca", "2b", 0, 0.2978, 0.5], ["O", "4c", 0.2298, -0.0021, 0.8198], ["O", "4c", 0.2502, 0.7995, 0.6507]], "relaxed_in": "r²SCAN", "starting_structure": "a calculated one from the Open Quantum Materials Database", "slab": {"atoms": 42, "thickness_A": 21.4, "surface_cell": {"a": 3.73, "b": 7.29, "gamma": 90.0}}}, "ground_state": {"method": "r²SCAN", "program": "dft", "energy_above_hull_meV_per_atom": 18, "magnetic_order": "none"}, "run_times": {"this_property": ["The learned potential PET-OMat, first guess at the structure, which DFT may not use (6 atoms): 8 s on 4 vCPUs (AMD EPYC).", "The learned potential PET-OMat, screening and relaxations of candidate slabs, 4 runs (at most 128 atoms): from 66 s (1 face) to 4.5 min (15 faces) on 16 vCPUs (AMD EPYC), summing to 8.5 min.", "r²SCAN relaxation in a fixed cell (30 atoms, 15 k-points, cell with vacuum, 4 steps): 51 s on 4 vCPUs (Intel Xeon 6975P-C).", "r²SCAN single point, 3 runs: from 13 s (6 atoms, 144 k-points) to 25 s (30 atoms, 18 k-points, cell with vacuum) on 4 vCPUs, summing to 52 s.", "r²SCAN relaxation in a fixed cell, 8 runs (cell with vacuum): from 20 s (30 atoms, 15 k-points, 6 steps) to 68 s (54 atoms, 30 k-points, 5 steps) on 16 vCPUs (AMD EPYC), summing to 4.3 min.", "r²SCAN single point, 8 runs: from 15 s (36 atoms, 12 k-points, cell with vacuum) to 91 s (54 atoms, 75 k-points, cell with vacuum) on 16 vCPUs (AMD EPYC), summing to 4.6 min.", "r²SCAN single point, 6 runs: from 10 s (6 atoms, 144 k-points) to 39 s (30 atoms, 18 k-points, cell with vacuum) on 4 vCPUs (AMD EPYC), summing to 2.6 min.", "r²SCAN single point with band energies, 4 runs (cell with vacuum): from 51 s (42 atoms, 18 k-points, bands at 26 k-points) to 2.1 min (54 atoms, 75 k-points, bands at 21 k-points) on 16 vCPUs (AMD EPYC), summing to 4.8 min.", "r²SCAN single point with band energies, 2 runs (6 atoms, bands at 1 k-point): 5 s (64 k-points) and 6 s (98 k-points) on 4 vCPUs (AMD EPYC).", "HSE06 single point with band energies (6 atoms, 64 k-points, bands at 2 k-points): 8 s on 16 vCPUs (AMD EPYC).", "HSE06 single point, 4 runs (cell with vacuum): from 43 s (30 atoms, 8 k-points) to 2.2 min (36 atoms, 12 k-points) on 16 vCPUs (AMD EPYC), summing to 4.5 min.", "Together these used 7.4 vCPU-hours.", "These runs were for 5 cuts of its faces together."]}}